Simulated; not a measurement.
{"formula": "Y2PdZn7", "space_group": "P-4m2", "property": "electric field gradients and quadrupole couplings", "method": {"name": "r²SCAN", "program": "our DFT code", "known_error": "In our tests on 74 crystals, 83 quadrupole couplings of various elements lay typically 10% from the measured ones, and within 25% four times in five, though small ones can be far off."}, "notes": ["The gradients are for atoms at rest. Vzz is the tensor's principal value of largest size. A coupling is the size of eQVzz/h, for the isotope's tabulated quadrupole moment Q (Stone, IAEA, INDC(NDS)-0833, 2021). A site's number counts its element's sites in the structure's order.", "The gradient at Pd is what is left of large parts that cancel. In our repeats of gradients over 0.3 × 10²¹ V/m² that passed our other checks, our DFT code's and VASP's sizes differed by over a quarter at 3 of 36 sites of Pd and 12 of 55 of Pt."], "caution": "Some of these results are doubtful; see the notes after them.", "values": {"sites": {"Y": {"Vzz_1e21_V_per_m2": 2.98, "asymmetry": 0.18}, "Pd": {"Vzz_1e21_V_per_m2": -5.08, "asymmetry": 0.0, "isotope": "105Pd", "quadrupole_coupling_size_MHz": 81.0, "highest_NQR_line_MHz": 24.3}, "Zn1": {"Vzz_1e21_V_per_m2": -1.31, "asymmetry": 0.0, "Vzz_axis": "along c", "isotope": "67Zn", "quadrupole_coupling_size_MHz": 3.88, "highest_NQR_line_MHz": 1.16}, "Zn2": {"Vzz_1e21_V_per_m2": -2.36, "asymmetry": 0.0, "Vzz_axis": "along c", "isotope": "67Zn", "quadrupole_coupling_size_MHz": 6.97, "highest_NQR_line_MHz": 2.09}, "Zn3": {"Vzz_1e21_V_per_m2": -2.38, "asymmetry": 0.0, "Vzz_axis": "along c", "isotope": "67Zn", "quadrupole_coupling_size_MHz": 7.03, "highest_NQR_line_MHz": 2.11}, "Zn4": {"Vzz_1e21_V_per_m2": 0.44, "asymmetry": 0.78, "Vzz_axis": "along c (towards a neighbouring Zn)", "isotope": "67Zn", "quadrupole_coupling_size_MHz": 1.3, "highest_NQR_line_MHz": 0.357}, "Zn5": {"Vzz_1e21_V_per_m2": 2.48, "asymmetry": 0.04, "Vzz_axis": "at right angles to c", "isotope": "67Zn", "quadrupole_coupling_size_MHz": 7.31, "highest_NQR_line_MHz": 2.19}}}, "structure": {"cell": {"a": 4.065, "c": 10.713}, "sites": [["Y", "2g", 0, 0.5, 0.2536], ["Pd", "1a", 0, 0, 0], ["Zn", "1b", 0.5, 0.5, 0], ["Zn", "1c", 0.5, 0.5, 0.5], ["Zn", "1d", 0, 0, 0.5], ["Zn", "2g", 0, 0.5, 0.6351], ["Zn", "2g", 0, 0.5, 0.8607]], "relaxed_in": "r²SCAN", "starting_structure": "a calculated one from the Alexandria database"}, "ground_state": {"method": "r²SCAN", "program": "our DFT code", "energy_above_hull_meV_per_atom": 46, "magnetic_order": "none"}, "notes_on_the_results": {"notes": ["At Zn4, a coarser mesh of k-points changes the gradient by 8%.", "At Y and Pd, a coarser mesh of k-points may change the gradient by up to a quarter, or by 0.04 × 10²¹ V/m² where it is small."]}, "run_times": {"this_property": ["Our DFT code, r²SCAN single point with electric field gradients (10 atoms, 2,250 k-points): 35 s on 16 vCPUs (Intel Xeon).", "Our DFT code, r²SCAN single point with electric field gradients (10 atoms, 1,024 k-points): 38 s on 4 vCPUs (AMD EPYC).", "Together these used 12 vCPU-minutes."]}}